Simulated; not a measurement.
{"material": "amorphous Si₅₄K₃₀P₁₆ oxide", "nominal_atomic_percent": {"K": 11.41, "O": 61.98, "P": 6.08, "Si": 20.53}, "how_its_cells_were_made": "The learned potential PET-MAD-S 1.6 cooled 6 melts of about 101 atoms (starting temperature 3800 to 4400 K) at 83 to 96 K/ps, with its pressure corrected to DFT's, to 45% of their starting temperature, and then to 300 K in a few ps. VASP, in r²SCAN+rVV10 without spin, then relaxed each glass's atoms and volume at 0 K. Springs kept the hot anions from pairing. So fast a quench leaves more disorder than a real glass has, and the composition may really crystallise or unmix.", "cell": "Number 5 of 6. One cell's values scatter about the glass's.", "atoms_in_the_cell": {"K": 12, "O": 63, "P": 6, "Si": 21}, "structure": {"method": "A learned potential's quench, last relaxed in r²SCAN+rVV10 by our DFT code.", "cubic_cell_side_angstrom": 11.811, "positions_angstrom": {"K": [[4.42, 10.83, 10.99], [1.04, 9.38, 11.54], [0.2, 5.26, 9.06], [8.84, 11.03, 10.76], [4.31, 3.5, 9.49], [1.49, 1.34, 9.12], [3.86, 6.79, 11.14], [8.94, 8.99, 2.44], [5.95, 5.3, 5.7], [9.39, 11.4, 4.7], [9.16, 7.23, 7.66], [11.26, 0.59, 1.69]], "O": [[5.91, 4.84, 11.81], [1.52, 5.6, 3.92], [1.29, 10.19, 5.08], [1.96, 11.74, 6.85], [8.75, 8.4, 5.1], [10.8, 4.83, 2.51], [9.8, 6.63, 10.12], [3.82, 1.71, 6.69], [3.65, 9.15, 0.93], [3.74, 4.99, 6.95], [1.41, 2.55, 3.35], [0.92, 7.83, 9.37], [3.4, 1.37, 11.0], [4.53, 9.84, 6.14], [4.19, 9.09, 3.65], [9.39, 2.01, 10.09], [8.53, 2.55, 2.23], [1.36, 2.25, 5.81], [7.45, 1.63, 11.8], [2.97, 9.33, 9.5], [7.63, 4.95, 7.68], [11.29, 3.43, 4.71], [5.73, 1.45, 4.87], [11.5, 0.98, 4.35], [1.35, 6.26, 6.45], [6.16, 2.81, 7.1], [2.27, 4.75, 1.48], [8.35, 4.1, 11.46], [8.63, 11.73, 1.69], [2.62, 0.78, 1.75], [8.86, 4.42, 4.12], [11.33, 2.76, 8.38], [2.89, 0.68, 4.4], [7.72, 5.09, 1.81], [1.33, 2.58, 0.38], [6.06, 7.92, 5.08], [3.14, 7.07, 2.44], [10.93, 5.91, 5.01], [6.3, 1.22, 2.31], [0.0, 4.78, 0.09], [1.07, 0.07, 11.56], [1.71, 9.04, 7.27], [10.05, 0.35, 8.18], [5.9, 0.14, 7.13], [4.1, 2.56, 3.09], [9.82, 9.74, 8.67], [2.32, 4.62, 10.61], [1.75, 9.32, 2.78], [0.38, 10.82, 8.52], [11.23, 9.93, 3.33], [8.73, 2.46, 7.58], [6.95, 9.34, 7.11], [3.56, 7.35, 5.61], [7.02, 2.97, 9.49], [6.47, 3.57, 3.54], [9.02, 8.65, 11.58], [9.98, 6.64, 0.84], [6.86, 10.44, 5.02], [0.61, 6.74, 1.74], [11.1, 10.5, 6.54], [3.05, 7.22, 8.21], [0.51, 7.97, 4.5], [7.74, 6.53, 11.62]], "P": [[10.72, 10.75, 8.08], [7.32, 5.1, 0.28], [9.23, 7.2, 11.35], [2.11, 8.41, 8.69], [0.43, 2.23, 4.55], [0.68, 9.41, 3.91]], "Si": [[7.35, 8.88, 5.51], [2.99, 6.34, 6.81], [7.92, 3.88, 2.91], [1.94, 6.02, 2.4], [8.04, 2.65, 10.69], [2.54, 1.08, 5.92], [7.76, 1.22, 1.57], [11.25, 5.73, 1.24], [0.67, 6.45, 5.01], [1.57, 4.15, 0.09], [5.42, 1.56, 6.45], [4.52, 8.54, 5.12], [7.46, 3.43, 7.93], [2.16, 1.15, 0.15], [9.99, 2.0, 8.51], [3.26, 8.71, 2.37], [10.46, 4.69, 4.08], [2.78, 1.62, 3.07], [1.0, 10.42, 6.77], [5.62, 2.17, 3.43], [5.99, 10.51, 6.43]]}}, "density": {"method": "The volume that VASP's r²SCAN+rVV10 gave after the learned potential's quench.", "known_error": "It was 4% from the measured density (root mean square) in 45 oxide glasses and dense films.", "g_per_cm3": 2.27}, "thermal_conductivity": {"method": "Calculated by the harmonic theory of Allen and Feldman, in r²SCAN+rVV10 without spin, by our plane-wave PAW DFT code. That relaxed the cell's atoms again at its volume, to 0.003 eV/Å, and found its force constants by perturbation theory, at 500 eV and Γ. They were interpolated to 4×4×4 wavevectors, with the long-ranged forces of the Born charges. A mode's diffusivity sums its couplings to the others by the heat flux, and we gave that sum's delta function a Gaussian's standard deviation of 1.3 meV, which is four spacings of the lower half of the modes. The modes have Bose–Einstein statistics, and the structure is frozen at every temperature. Anharmonicity, the long free paths of sound waves, any electrons' heat and a film's interfaces are left out.", "known_error": "It usually reads low, and it failed its check on films. For about 55 bulk oxide glasses at room temperature, it gave a median 0.8 of the measured value, and 0.65 to 1.1 for eight in ten. About a quarter of those were measured as diffusivities, which we multiplied by our own heat capacities. For 19 oxide and nitride films the median was 0.8 too, but that range was 0.5 to 1.6, and it predicted the changes between one laboratory's films no better than assuming none. In–Zn and In–Ga–Zn oxides read 0.45 to 0.75, and no oxide of Hf or Zr could be checked. Other temperatures are nearly unchecked, and the cold values can be much lower still, as Si₃N₄'s was at 100 K.", "at_300_k_w_per_m_k": 0.469, "along_x_y_and_z_at_300_k_w_per_m_k": [0.504, 0.43, 0.472], "by_temperature_w_per_m_k": {"100 K": 0.291, "150 K": 0.359, "200 K": 0.406, "250 K": 0.441, "300 K": 0.469, "400 K": 0.508, "500 K": 0.534, "600 K": 0.552}}, "dielectric_response": {"method": "Perturbation theory in r²SCAN+rVV10 by our DFT code, on a shifted 2×2×2 mesh, with the ions' part from the harmonic modes at Γ. One soft mode can dominate that part in a cell.", "known_error": "These weren't themselves checked against measurements. In 356 oxide cells both constants were a median 2% above those of a method in VASP, whose static constant erred by about 25% against measured oxides. That one was 1.6 to 1.8 times too high for five of nine films with much La or Zr, and only 0.4 to 0.6 of the four highest measured constants, those of Nb₂O₅, SrTa₂O₆, LaLuO₃ and a bismuth borate.", "electronic_dielectric_constant": 2.16, "static_dielectric_constant": 5.54, "mean_born_charges_e": {"K": 1.17, "O": -1.53, "P": 3.25, "Si": 3.01}}, "run_times": ["r²SCAN+rVV10 relaxation, perturbation theory with a field and Allen–Feldman sums in our DFT code (102 atoms): 476 s on 16 vCPUs (AMD EPYC)."]}